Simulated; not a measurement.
{"material": "amorphous Al₇₆Ba₁₂Sr₁₂ oxynitride with 31% N", "family": "amorphous high-κ oxides", "design": {"base": "Al", "second": "Sr", "second_percent": 12, "third": "Ba", "third_percent": 12, "fourth": null, "fourth_percent": 0, "nitrogen": 31}, "nominal_atomic_percent": {"Al": 34.63, "Ba": 5.47, "N": 16.88, "O": 37.56, "Sr": 5.47}, "method": "One cell of this glass, which learned potentials quenched from the melt and DFT then relaxed. One cell's values scatter about the glass's. Springs kept the hot anions from pairing. So fast a quench leaves more disorder than a real glass has, and the composition may really crystallise or unmix. VASP then calculated the cells in r²SCAN+rVV10 at one k-point, without spin. A cell counts as relaxed if no force is over 0.15 eV/Å. A learned potential proposes how the ions follow a strain or a field, and directions in which it slides are pinned. That can leave one cell's modulus a fifth too high. The moduli are Voigt's averages, an upper bound. Neighbours are counted within 1.32 times the cation's usual distance to its three nearest anions, and their means are over the cations. The mean bond length averages each kind of bond's median. The formation energy is from the elements' crystals and molecules, whose runs had their own cutoff and k-meshes, with no correction. The electrons' responses are plain r²SCAN's. The spectrum is of independent electrons on a finer mesh, with the empty bands raised by HSE06's shift. Tauc's line is fitted where α is 30,000 to 200,000 per cm, and no gap is given where it ends well below the cells' lowest transitions. The index is at 633 nm, from ε∞ in a finite field, with that spectrum's dispersion.", "check_against_measurements": {"summary": "Against measurements on dense films and bulk glasses of oxides and oxynitrides, this method's mean error, and its root-mean-square error in a change, were: density 1% low and 5% (45 cases); Young's modulus 18% low and 21% (29 cases); index 1% high and 3% (34 cases); dielectric constant κ 3% low and 37% (76 cases); Tauc gap 13% low and 23% (31 cases, and 1 with no value). Over amorphous materials of all sorts, they were 1% high and 2% for 50 bond lengths, and 1% high and 13% for 53 coordination numbers. No formation energy or thermal conductivity was compared.", "properties": {"density": {"bar": "met", "least_change_taken_as_resolved": "12%"}, "Young's modulus": {"bar": "missed, with an error in a change of 21% (23% among films), against a bar of 11% and 64% for predicting no change", "least_change_taken_as_resolved": "26%"}, "refractive index": {"bar": "missed, with an error in a change of 4.1% among films, against a bar of 3.5% and 19% for predicting no change", "least_change_taken_as_resolved": "7%"}, "dielectric constant κ": {"bar": "missed, with an error in a change of 37% (45% among films), against a bar of 15% and 90% for predicting no change", "least_change_taken_as_resolved": "57%"}, "Tauc gap": {"bar": "missed, with an error in a change of 23%, against a bar of 9% and 39% for predicting no change", "least_change_taken_as_resolved": "26%"}, "mean bond length": {"bar": "missed, with an error in a change of 2.7% among films, against a bar of 2% and 22% for predicting no change", "least_change_taken_as_resolved": "4%"}, "mean coordination number": {"bar": "missed, with an error in a change of 13% (15% among films), against a bar of 10% and 69% for predicting no change", "least_change_taken_as_resolved": "17%"}}}, "atoms_in_the_cell": {"Al": 35, "Ba": 5, "N": 17, "O": 38, "Sr": 6}, "density_g_per_cm3": 3.718, "youngs_modulus_gpa": 113.875, "mean_coordination": 4.804, "mean_bond_length_angstrom": 2.155, "formation_energy_ev_per_atom": -2.608, "static_dielectric_constant": 10.581, "refractive_index": 1.843, "tauc_gap_ev": 4.293, "bulk_modulus_gpa": 94.164, "shear_modulus_gpa": 43.85, "electronic_dielectric_constant": 3.304, "hse06_gap_between_levels_at_gamma_ev": 3.711, "failures": [], "structure_from_the_learned_potential": {"cubic_cell_side_angstrom": 11.043, "positions_angstrom": {"Al": [[0.091, 9.877, 10.883], [10.768, 3.465, 8.482], [5.631, 5.227, 8.207], [2.322, 2.432, 8.087], [4.744, 7.0, 6.406], [2.18, 3.143, 2.561], [10.04, 0.957, 8.739], [9.326, 3.3, 10.734], [6.395, 7.232, 10.674], [6.407, 10.127, 6.672], [9.691, 9.818, 7.411], [7.809, 7.583, 7.102], [1.893, 8.286, 3.758], [8.629, 8.629, 1.287], [10.043, 7.852, 5.018], [3.522, 9.446, 5.898], [8.791, 0.543, 0.818], [7.577, 3.03, 2.045], [4.99, 4.118, 3.935], [3.472, 3.329, 10.663], [5.006, 2.245, 6.766], [0.33, 7.372, 1.53], [2.399, 5.549, 8.453], [10.513, 10.246, 2.936], [7.763, 9.105, 4.077], [6.216, 4.743, 0.686], [6.15, 9.892, 0.719], [0.813, 1.724, 10.97], [6.891, 5.931, 5.468], [1.396, 8.237, 6.89], [3.596, 1.512, 4.843], [9.491, 5.323, 6.456], [10.329, 2.307, 2.669], [1.214, 4.566, 0.111], [8.191, 9.634, 9.535]], "Ba": [[3.803, 10.471, 9.135], [9.355, 5.457, 3.09], [0.878, 0.397, 5.566], [8.231, 2.188, 5.768], [1.801, 5.081, 5.176]], "N": [[7.972, 7.536, 5.119], [2.578, 7.853, 5.424], [1.97, 2.972, 0.669], [9.133, 2.483, 9.1], [5.182, 5.757, 4.854], [10.173, 1.961, 0.76], [7.862, 9.352, 7.732], [5.213, 2.469, 4.89], [6.406, 6.456, 7.17], [3.093, 1.915, 6.578], [7.916, 4.012, 0.527], [7.097, 9.167, 2.235], [9.808, 10.098, 1.21], [0.971, 8.34, 0.12], [9.991, 10.2, 9.346], [10.77, 8.822, 6.397], [5.063, 8.867, 6.599]], "O": [[9.839, 0.518, 7.048], [0.443, 7.376, 3.317], [4.885, 11.001, 1.038], [6.187, 4.004, 2.559], [9.103, 6.498, 7.712], [8.134, 4.721, 5.482], [5.67, 3.496, 7.853], [9.506, 9.136, 3.825], [0.529, 3.462, 3.129], [7.121, 10.447, 5.045], [7.454, 10.791, 10.673], [1.352, 0.095, 10.981], [5.355, 8.663, 10.665], [3.359, 4.274, 3.172], [9.62, 7.2, 1.294], [5.88, 0.715, 7.368], [1.052, 5.805, 1.22], [10.792, 4.382, 10.111], [10.525, 6.156, 5.329], [10.326, 0.816, 3.544], [1.101, 9.883, 3.484], [2.636, 1.659, 3.374], [1.402, 6.93, 8.138], [3.937, 5.838, 7.686], [6.049, 5.705, 9.858], [5.065, 3.538, 0.129], [10.287, 3.838, 6.87], [3.448, 2.146, 9.388], [2.699, 5.006, 10.158], [5.991, 6.437, 1.167], [0.681, 1.851, 8.963], [2.312, 9.774, 7.244], [8.833, 3.026, 3.251], [7.985, 8.154, 10.561], [3.749, 10.763, 4.725], [7.489, 1.321, 1.691], [3.105, 8.246, 2.484], [1.568, 4.044, 8.009]], "Sr": [[5.216, 7.494, 3.144], [2.74, 10.685, 1.94], [10.339, 6.946, 9.693], [6.546, 2.139, 9.732], [5.868, 0.521, 3.254], [3.162, 7.208, 0.35]]}}, "structure_relaxed_by_dft": {"cubic_cell_side_angstrom": 11.028, "positions_angstrom": {"Al": [[0.109, 9.852, 10.856], [10.746, 3.453, 8.479], [5.631, 5.218, 8.202], [2.317, 2.427, 8.075], [4.748, 6.986, 6.411], [2.167, 3.135, 2.561], [10.034, 0.943, 8.714], [9.305, 3.305, 10.72], [6.383, 7.235, 10.664], [6.392, 10.111, 6.672], [9.684, 9.798, 7.378], [7.817, 7.563, 7.072], [1.883, 8.293, 3.761], [8.619, 8.619, 1.291], [10.068, 7.823, 4.966], [3.521, 9.436, 5.905], [8.789, 0.553, 0.812], [7.549, 3.032, 2.028], [4.987, 4.119, 3.925], [3.462, 3.326, 10.654], [4.989, 2.242, 6.762], [0.331, 7.357, 1.54], [2.395, 5.539, 8.451], [10.496, 10.24, 2.922], [7.763, 9.092, 4.074], [6.198, 4.758, 0.683], [6.153, 9.899, 0.704], [0.807, 1.724, 10.953], [6.875, 5.911, 5.453], [1.392, 8.231, 6.886], [3.598, 1.515, 4.827], [9.489, 5.288, 6.442], [10.3, 2.304, 2.675], [1.202, 4.563, 0.132], [8.195, 9.615, 9.51]], "Ba": [[3.783, 10.465, 9.144], [9.367, 5.42, 3.086], [0.885, 0.411, 5.549], [8.199, 2.169, 5.764], [1.851, 5.097, 5.172]], "N": [[7.968, 7.508, 5.086], [2.576, 7.854, 5.419], [1.963, 2.965, 0.676], [9.126, 2.459, 9.104], [5.154, 5.758, 4.85], [10.157, 1.964, 0.767], [7.856, 9.332, 7.711], [5.21, 2.468, 4.883], [6.41, 6.441, 7.159], [3.087, 1.918, 6.56], [7.894, 4.017, 0.517], [7.091, 9.181, 2.234], [9.804, 10.086, 1.191], [0.982, 8.313, 0.125], [9.998, 10.163, 9.315], [10.759, 8.798, 6.366], [5.061, 8.844, 6.594]], "O": [[9.831, 0.51, 7.024], [0.415, 7.391, 3.343], [4.885, 11.006, 1.017], [6.175, 4.013, 2.553], [9.1, 6.47, 7.689], [8.119, 4.703, 5.477], [5.662, 3.488, 7.844], [9.495, 9.137, 3.813], [0.52, 3.449, 3.142], [7.107, 10.428, 5.041], [7.456, 10.775, 10.648], [1.353, 0.098, 10.961], [5.348, 8.671, 10.644], [3.353, 4.257, 3.169], [9.606, 7.192, 1.3], [5.865, 0.712, 7.367], [1.033, 5.776, 1.273], [10.779, 4.375, 10.106], [10.524, 6.122, 5.316], [10.293, 0.815, 3.543], [1.1, 9.883, 3.466], [2.628, 1.644, 3.361], [1.4, 6.923, 8.132], [3.933, 5.828, 7.682], [6.032, 5.71, 9.856], [5.049, 3.546, 0.139], [10.269, 3.797, 6.86], [3.444, 2.144, 9.377], [2.677, 5.006, 10.157], [5.954, 6.453, 1.176], [0.685, 1.848, 8.951], [2.31, 9.763, 7.242], [8.796, 3.007, 3.243], [7.97, 8.149, 10.552], [3.745, 10.745, 4.719], [7.468, 1.324, 1.66], [3.092, 8.225, 2.487], [1.563, 4.04, 8.0]], "Sr": [[5.212, 7.527, 3.174], [2.74, 10.667, 1.919], [10.32, 6.947, 9.666], [6.513, 2.125, 9.725], [5.862, 0.526, 3.246], [3.179, 7.201, 0.36]]}}, "run_times": ["melt and quench on the learned potential PET-MAD-S 1.6 (with VASP's single points, to correct its pressure), 6 runs (101 atoms): 5,353 to 6,092 s each on 4 vCPUs (AMD EPYC).", "r²SCAN+rVV10 relaxation in VASP, 6 runs (101 atoms): 281 to 743 s each on 16 vCPUs (AMD EPYC, Intel Xeon).", "r²SCAN response to a field in VASP, 4 runs (101 atoms): 1,222 to 1,414 s each on 16 vCPUs (AMD EPYC, Intel Xeon).", "r²SCAN+rVV10 force constants in VASP, 4 runs (101 atoms): 547 to 666 s each on 16 vCPUs (AMD EPYC).", "r²SCAN+rVV10 elastic constants in VASP, 6 runs (101 atoms): 837 to 1,368 s each on 16 vCPUs (AMD EPYC, Intel Xeon).", "HSE06 levels in VASP, 4 runs (101 atoms): 137 to 251 s each on 16 vCPUs (AMD EPYC, Intel Xeon).", "r²SCAN optical spectrum in VASP, 4 runs (101 atoms): 620 to 993 s each on 16 vCPUs (AMD EPYC)."]}